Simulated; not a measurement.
{"property": "capture of carriers at a defect's level", "host": "bixbyite In₂O₃", "formula": "In2O3", "space_group": "Ia-3", "defect": "an interstitial N", "symbol": "N_i", "level": "(+2/+1)", "series": ["Capture at the levels of N_i in bixbyite In₂O₃", "Capture at the (+2/+1) level of N_i in bixbyite In₂O₃, alone and with a neighbouring defect", "Capture at the (+2/+1) level of interstitials in bixbyite In₂O₃", "Capture at the (+2/+1) level of interstitial N, in several hosts"], "method": "Every value is calculated by DFT, and not measured, in our plane-wave PAW DFT code. Each is under its method's name: the screened hybrid HSE06; DD-r²SCAN, which is r²SCAN with a share of 1/ε∞ = 0.232 of unscreened exact exchange; the middle-range hybrid HISS; or plain r²SCAN, whose gap is too narrow. The cell has 160 sites, on r²SCAN's lattice, with one mean-value k-point and smooth cutoffs centred on 510 eV (HSE06 and HISS) and 540 eV (DD-r²SCAN and r²SCAN). Each charge's start came from a search of many sites, shapes and spins in r²SCAN and HSE06. HSE06 relaxed those starts. To find two states that a downhill path joins, one charge's structure is then given the other charge and relaxed. Each method relaxed both states at those spins, and followed each along the line through the minima, with closed shells kept unpolarised. Lower electronic states were searched for at both minima's structures, and not at the other points. The points take a looser SCF tolerance than the default, which moved a test's energy by under 0.2 meV. Where the carrier leaves its orbital on the defect, the difference of the two curves is extended as a straight line. Levels have Kumagai and Oba's correction (Phys. Rev. B 89, 195205), and count from that method's own band edges. The ions beyond the cell are added, as a second vibration that a point charge displaces, to the relaxation energies, Huang–Rhys factors, light, barriers and cross-sections. Cross-sections follow Alkauskas, Yan and Van de Walle (Phys. Rev. B 90, 075202), on each method's anharmonic curves. All take HSE06's electron–phonon coupling with the bands within 26 meV of the edge, uncorrected for the cell's charge, and a point charge's Sommerfeld factor at HSE06's harmonic mean mass. That analysis is by our own code. There is no spin–orbit coupling, dispersion term, vibrational entropy or narrowing of the gap by vibrations.", "lab_check": {"result": "This kind missed most of the marks that were set before it was compared with measurements. Only its levels passed. The figures are HSE06's, mostly for Si, Ge and GaN, and no gate oxide or silicon nitride was checked.", "levels": "Passed in HSE06 and DD-r²SCAN, and missed in the other two. 55 of 57 were found, and missed by 0.13 eV on average (10% of the gap), and by up to 0.67. DD-r²SCAN's missed by 0.13, HISS's by 0.18 and r²SCAN's by 0.28. Differences within a host missed by 0.14 eV, which is 90% of their mean size, though those over 0.2 eV had the right sign in 93% of pairs. The only three in oxides (Ga₂O₃ and ZnO) were all about 0.4 eV too shallow (34 to 71% of their depth). HSE06's gaps of GaN and AlN are 8% too narrow, and the other hybrids' 5 to 16% too wide. Oxides' gaps may be further off.", "relaxation_energies": "Missed. 20 were too large by 0.17 eV on average (53% of the measured mean), as an offset and not a factor, and the other hybrids' were larger still. In GaN about 0.07 eV of that comes from how the measured ones are defined. Changes within a host were good to 28%, and those over 0.1 eV had the right sign in 96% of pairs. Ten phonon energies were 37% too low, largely as they leave out the ions beyond the cell.", "light": "Missed. All 16 energies were too low, by 0.45 eV on average (17%; DD-r²SCAN's missed by 12% and HISS's by 11%) and by up to 1.3 in ZnO, though changes over 0.2 eV within a host all had the right sign. Ten widths in GaN were within 11% on average, but their order was unreliable.", "cross_sections": "Missed badly. 30 of 44 got a value. The 16 that release under three times their relaxation energy were off by a median factor of 10, and by up to 10⁵. The other 14 were off by a median factor of about 6,000, and by up to 10¹⁰ or more, nearly all too low, as were all 7 at attractive centres.", "barriers": "Missed. The cross-sections' own had a value for only 11, which missed by 0.02 eV on average, or as much as their size. Of the 16 classical barriers on the curves, 8 were under 0.1 eV, and the rest were 0.12 to 2.3 eV. So a high barrier or a small cross-section here doesn't show that the real capture is slow."}, "known_error": "A random sample, of 69 levels of 25 defects, was repeated in HSE06 in a cell about twice as large, at one k-point. In gaps over 2 eV the levels moved by 0.3% of the gap on average, the relaxation energies by 1.5% of their mean and the barriers by 5% of theirs. In narrower gaps those were 1.3%, 7% and 27%, the last mostly in a few cases. Cross-sections typically moved under twofold, but at worst by over 10⁵ (in Ge). By the later, fuller set of those repeats, about one in nine distances between the minima, and one in seven Huang–Rhys factors, moved by 10% or more. Searching 26 crossings in all coordinates changed their barriers by about 20% of their mean, and lowered 5 by over 0.1 eV. In a small cell, VASP's HSE06 repeated 172 sums of the two relaxation energies to 0.3% of their mean in the wider gaps, and to 0.5% in the narrower. In one more it ended in another electronic state, and was 55% higher. A barrier that rests on an extended curve is rough. Searching 47 defects again, with three times the random moves, found a state that was over 0.1 eV lower at 5 of their 154 stable charges (3%), all in oxides.", "definitions": "Q is the mass-weighted distance along the straight line from the higher charge's minimum (x = 0) to the lower's (x = 1). A charge's relaxation energy is its energy at the other's structure above its own minimum. Its phonon energy is from the cell's curvature along Q about that minimum, and its Huang–Rhys factor counts the phonons in its relaxation. A barrier on the curves is the least classical energy at which the two states meet, with the carrier at its band's edge. Tunnelling or a crossing off the line can make a real activation energy far lower, and a repulsive centre's field adds to it. Marcus's is (released − λ)²/4λ, for the mean relaxation energy λ, where the two are within twofold. A capture is inverted if it releases more than the final charge's relaxation energy. Light's energies are vertical ones, between the level and that band's edge. They're given where they lie in the gap and both charges keep the carrier on the defect, and don't show that it glows. A width is at half height, for a Gaussian. It takes one vibration along the line for all those in the cell, and so is narrower than they would give wherever soft and stiff ones both take part. A cross-section is for direct capture by many phonons alone, into one final structure, and is the coefficient over √(3kT/m), with the density-of-states mass. It leaves out capture through excited or hydrogen-like states, other vibrations, Auger capture and light, so a real one can be far larger. The carrier is taken to be in its band, though many oxides trap holes by themselves. A host's atom between the sites, with an empty site beside it, has sometimes just swung aside by about 1 Å, with its bonds whole. A small v is a vacancy.", "notes_with_values_in_HSE06_unless_they_name_another_method": ["In this host HSE06 traps a hole with no defect, about 0.12 eV from its band's edge. So a defect binds one only by as much as its level is deeper than that.", "Some of these results are doubtful; see the notes after them."], "band_gap_eV": {"HSE06": 2.6, "DD-r²SCAN": 3.52, "HISS": 3.55, "r²SCAN": 1.67}, "level_above_valence_band_eV": {"HSE06": 2.11, "DD-r²SCAN": 2.38, "HISS": 2.61, "r²SCAN": 1.12}, "distance_between_the_minima_u½Å": {"HSE06": 7.93, "DD-r²SCAN": 7.83, "HISS": 7.88, "r²SCAN": 7.87}, "longest_move_of_an_atom_Å": {"HSE06": 1.1, "DD-r²SCAN": 1.09, "HISS": 1.07, "r²SCAN": 1.14}, "part_of_each_relaxation_energy_from_ions_beyond_the_cell_eV": 0.22, "states": [{"charge": 2, "net_spin_μB": 1, "structure_in_HSE06": "One N lies between the sites, with 2 O at 1.33 Å and 1 In at 2.29 Å. Of the host's other atoms, these have drawn apart: In–O from 2.18 to 2.96 Å and In–O from 2.23 to 3.02 Å.", "relaxation_is_a_rough_one_from_an_extended_curve_in": "HSE06, DD-r²SCAN and r²SCAN", "relaxation_energy_eV": {"HSE06": 2.72, "DD-r²SCAN": 2.81, "HISS": 3.11, "r²SCAN": 2.37}, "phonon_energy_meV": {"HSE06": 73, "DD-r²SCAN": 75, "HISS": 80, "r²SCAN": 66}, "Huang_Rhys_factor": {"HSE06": 37.0, "DD-r²SCAN": 38.0, "HISS": 39.0, "r²SCAN": 36.0}}, {"charge": 1, "net_spin_μB": 2, "structure_in_HSE06": "One O lies between the sites, with 1 N at 1.23 Å, 2 In at 2.19 to 2.36 Å and 3 O at 2.59 to 2.78 Å. Those two atoms are 1.23 Å apart.", "relaxation_is_a_rough_one_from_an_extended_curve_in": "HSE06, DD-r²SCAN, HISS and r²SCAN", "relaxation_energy_eV": {"HSE06": 3.13, "DD-r²SCAN": 3.58, "HISS": 3.74, "r²SCAN": 3.29}, "phonon_energy_meV": {"HSE06": 56, "DD-r²SCAN": 55, "HISS": 56, "r²SCAN": 56}, "Huang_Rhys_factor": {"HSE06": 55.0, "DD-r²SCAN": 64.0, "HISS": 66.0, "r²SCAN": 58.0}}], "electron_capture": {"reaction": "N_i(+2) + e⁻ → N_i(+1)", "centre": "attractive", "energy_released_eV": {"HSE06": 0.5, "DD-r²SCAN": 1.14, "HISS": 0.93, "r²SCAN": 0.55}, "barrier_rests_on_an_extended_curve_in": "DD-r²SCAN and HISS", "barrier_on_the_curves_eV": {"HSE06": "not found, as too few points count", "r²SCAN": "not found, as too few points count"}, "Marcus's_barrier_eV": {"HSE06": 0.5, "DD-r²SCAN": 0.33, "HISS": 0.45, "r²SCAN": 0.46}, "no_cross_section": "No usable electron–phonon coupling was obtained."}, "hole_capture": {"reaction": "N_i(+1) + h⁺ → N_i(+2)", "centre": "repulsive", "energy_released_eV": {"HSE06": 2.11, "DD-r²SCAN": 2.38, "HISS": 2.61, "r²SCAN": 1.12}, "barrier_rests_on_an_extended_curve_in": "HSE06, DD-r²SCAN, HISS and r²SCAN", "Marcus's_barrier_eV": {"HSE06": 0.06, "DD-r²SCAN": 0.05, "HISS": 0.05, "r²SCAN": 0.26}, "no_cross_section": "No usable electron–phonon coupling was obtained."}, "agreement_between_methods": {"the_level_lies": {"in the gap's upper half": "HSE06, DD-r²SCAN, HISS and r²SCAN"}, "the_lower_barrier_on_the_curves_is": {"the hole's": "DD-r²SCAN and HISS"}, "the_electron's_capture_is": {"not inverted": "HSE06, DD-r²SCAN, HISS and r²SCAN"}, "the_hole's_capture_is": {"not inverted": "HSE06, DD-r²SCAN, HISS and r²SCAN"}, "range_of_λ_among_the_hybrids_as_percent_of_its_mean": 16}, "atoms_in_HSE06": {"orbital_that_takes_the_carrier": "By Löwdin's projections at x = 0.5 and one k-point, which can make like atoms differ, it has 40% on N1 (mostly p), 20% on O1 (mostly p) and 12% on O2 (mostly p), and 7% on the half of the atoms that is furthest from the defect.", "bonds_and_near_distances_that_change_most_Å_from_+2_to_+1": ["O2–N1 1.331 → 2.866", "In4–N1 3.493 → 2.422", "In5–O2 3.016 → 2.194", "In3–O2 2.714 → 2.239", "O1–O2 2.17 → 2.59", "In4–O1 2.559 → 2.966", "In2–N1 2.592 → 2.332"], "columns": "atom | place at x = 0, in Å from the defect's middle | move to x = 1, in Å | moments at x = 0 and 1, in μB | Bader charges likewise", "nearest_atoms": ["N1 | 0.00 0.00 0.00 | 0.62 0.67 -0.62 | 0.56 0.99 | 0.18 -0.17", "O1 | 1.12 -0.03 -0.71 | 0.10 -0.37 0.25 | 0.15 0.63 | -0.83 -0.62", "O2 | -0.82 -0.95 -0.44 | -0.21 -0.73 -0.20 | 0.17 0.01 | -0.83 -1.30", "In1 | -0.11 2.07 0.97 | 0.08 0.06 -0.01 | 0.02 0.06 | 1.97 1.96", "In2 | 0.01 -0.61 -2.52 | -0.17 -0.09 0.17 | 0.01 0.05 | 1.96 1.97", "O3 | -1.56 0.69 1.95 | 0.15 -0.03 -0.17 | 0.00 0.02 | -1.31 -1.31", "O4 | 1.34 1.00 2.17 | 0.05 0.00 -0.01 | 0.00 0.02 | -1.30 -1.31", "In3 | 0.03 -3.15 0.91 | -0.03 0.08 -0.13 | 0.01 0.00 | 1.95 1.98", "In4 | 2.24 2.01 -1.77 | 0.00 0.04 0.01 | 0.01 0.05 | 1.96 1.95", "In5 | -2.31 -3.19 -1.80 | 0.06 0.06 0.07 | 0.00 0.00 | 1.94 1.97"]}, "curves_in_HSE06": {"columns": "x | Q in u½Å | the cell's energy in eV above its own minimum, of N_i(+2) | of N_i(+1). Brackets mark a point that the curve leaves out, as one charge's electrons are changing their state there or before it, and a dash one that wasn't obtained.", "points": ["-0.22 | -1.72 | 2.634 | (3.308)", "-0.17 | -1.33 | 1.433 | (2.107)", "-0.12 | -0.93 | 0.629 | (1.304)", "-0.07 | -0.59 | 0.226 | (0.902)", "0.00 | 0.00 | 0.000 | (0.677)", "0.10 | 0.79 | 0.287 | (0.965)", "0.20 | 1.59 | 0.938 | (1.616)", "0.30 | 2.38 | 1.719 | (2.395)", "0.40 | 3.17 | 2.433 | (3.096)", "0.50 | 3.97 | 2.887 | 3.245", "0.60 | 4.76 | 2.963 | 2.762", "0.70 | 5.55 | 2.731 | 1.917", "0.80 | 6.35 | 2.417 | 0.976", "0.90 | 7.14 | 2.262 | 0.262", "1.00 | 7.93 | (2.365) | 0.000", "1.07 | 8.52 | (2.583) | 0.145", "1.15 | 9.13 | – | 0.590", "1.24 | 9.80 | – | 1.383", "1.33 | 10.53 | – | 2.586"]}, "host_crystal": {"primitive_cell_Å": ["5.0785 5.0785 5.0785", "5.0785 -5.0785 -5.0785", "-5.0785 5.0785 -5.0785"], "supercell_matrix": [[-1, 1, 0], [-1, -1, -2], [-1, -2, -1]], "nearest_image_Å": 14.4, "means_over_directions_in_r²SCAN": {"optical_permittivity": 4.31, "static_permittivity": 10.5, "mean_longitudinal_optical_phonon_meV": 70}, "masses_of_one_band_and_valley_in_HSE06": {"electron": {"density_of_states": 0.22, "harmonic_mean": 0.22}, "hole": {"density_of_states": 5.0, "harmonic_mean": 4.4}}}, "notes_on_the_results": {"notes_with_values_in_HSE06_unless_they_name_another_method": ["When the lowest N_i(+2) was given an electron, a carrier stayed spread over the cell as it relaxed.", "In HSE06, DD-r²SCAN, HISS and r²SCAN a curve has a hump between the minima, so the straight line is a poor path, and its barriers, phonon energies and cross-sections may be far off.", "In HISS and r²SCAN the carrier changes its orbital on the defect between the minima. The curves keep to one orbital, so barriers beyond that change are less sure."]}, "run_times": ["HSE06 relaxation and search for lower electronic states in our DFT code, 4 runs (161 atoms): 26 to 57 s each on one H100.", "HSE06 in our DFT code: both charges' relaxations, the points of both curves, and the searches for lower electronic states (161 atoms): 332 s on one H100.", "HSE06 relaxation of the perfect supercell, and band edges in the primitive cell, in our DFT code (160 atoms): 18 s on one H200.", "HSE06 electron–phonon couplings with the band edges in our DFT code (161 atoms): 156 s on one H100.", "DD-r²SCAN in our DFT code: both charges' relaxations, the points of both curves, and the searches for lower electronic states (161 atoms): 484 s on one H100.", "DD-r²SCAN relaxation of the perfect supercell, and band edges in the primitive cell, in our DFT code (160 atoms): 17 s on one H100.", "HISS in our DFT code: both charges' relaxations, the points of both curves, and the searches for lower electronic states (161 atoms): 432 s on one H100.", "HISS relaxation of the perfect supercell, and band edges in the primitive cell, in our DFT code (160 atoms): 38 s on one H200.", "r²SCAN in our DFT code: both charges' relaxations, the points of both curves, and the searches for lower electronic states (161 atoms): 1,802 s on 32 vCPUs (AMD EPYC 9755).", "r²SCAN relaxation of the perfect supercell, and band edges in the primitive cell, in our DFT code (160 atoms): 28 s on 32 vCPUs (AMD EPYC)."]}